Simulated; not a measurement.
{"series": "Hf adatoms on θ-TaN(0001), with different endings", "what_changes": "the surface's ending", "about": "These values are gathered from the members' own records, and the series may have further members that aren't given here. A pair of members is compared in the methods that have both. The methods disagree on it if two put it in opposite orders, each by more than any stated margin, and it's otherwise too close to tell if one is within that margin. Signs are counted likewise. A percentage is null where the mean size is within the margin. Agreement between methods doesn't show that they're right.", "quantities": [{"quantity": "barrier for hopping, in the easiest direction, in eV", "methods_and_checks": ["Plane-wave PAW in the DFT code. Sites and paths were searched on a learned potential that was corrected to each member's first method, and were converged in every semilocal one, while any hybrid's values are single points. A barrier for hopping is the highest saddle on the lowest route that was found from the adatom's lowest site to a copy of it, less that site's energy. On flat faces, mostly of metals, r²SCAN+rVV10's barriers have a median error of 26% against 87 measurements, which misses our mark of 20%. Only 9 of them weren't on metals."], "members": [{"member": "bare θ-TaN(0001), ending in Ta", "note": "Its own record lists a doubt.", "rev-vdW-DF2": 0.217, "r²SCAN+rVV10": 0.283, "RPBE": 0.225}, {"member": "θ-TaN(0001), with a full layer of NH in the places of the next N", "note": "Its own record lists a doubt. Its lowest site has opened a bond of the surface's caps.", "r²SCAN+rVV10": 1.783, "RPBE": 1.639}], "agreement": {"margin": 0.02, "all methods": {"on_each_member's_sign": {"agree": 2, "disagree": 0}, "on_each_pair's_order": {"agree": 1, "disagree": 0}}, "RPBE against r²SCAN+rVV10": {"on_each_member's_sign": {"agree": 2, "disagree": 0}, "on_each_pair's_order": {"agree": 1, "disagree": 0}, "mean_difference": -0.101, "mean_absolute_difference_as_percent_of_the_mean_size": 9.8, "mean_absolute_difference_in_changes_between_members_as_percent_of_their_mean_size": 5.7}}}, {"quantity": "adsorption energy, in eV", "methods_and_checks": ["Plane-wave PAW in the DFT code. Sites and paths were searched on a learned potential that was corrected to each member's first method, and were converged in every semilocal one, while any hybrid's values are single points. An adsorption energy is from the clean slab and the free atom, and is negative where the atom binds. Against 26 measured adsorption energies of metal atoms, nearly all on metals, r²SCAN+rVV10's median error is 26% (0.53 eV; always guessing the measured median gives 15%), and it binds too strongly in 21. That misses our mark of 10%."], "members": [{"member": "bare θ-TaN(0001), ending in Ta", "note": "Its own record lists a doubt.", "rev-vdW-DF2": -6.01, "r²SCAN+rVV10": -6.417, "RPBE": -5.5}, {"member": "θ-TaN(0001), with a full layer of NH in the places of the next N", "note": "Its own record lists a doubt. Its lowest site has opened a bond of the surface's caps.", "rev-vdW-DF2": -7.764, "r²SCAN+rVV10": -8.181, "RPBE": -7.029}], "agreement": {"margin": 0.02, "all methods": {"on_each_member's_sign": {"agree": 2, "disagree": 0}, "on_each_pair's_order": {"agree": 1, "disagree": 0}}, "r²SCAN+rVV10 against rev-vdW-DF2": {"on_each_member's_sign": {"agree": 2, "disagree": 0}, "on_each_pair's_order": {"agree": 1, "disagree": 0}, "mean_difference": -0.412, "mean_absolute_difference_as_percent_of_the_mean_size": 6.0, "mean_absolute_difference_in_changes_between_members_as_percent_of_their_mean_size": 0.6}, "RPBE against rev-vdW-DF2": {"on_each_member's_sign": {"agree": 2, "disagree": 0}, "on_each_pair's_order": {"agree": 1, "disagree": 0}, "mean_difference": 0.623, "mean_absolute_difference_as_percent_of_the_mean_size": 9.0, "mean_absolute_difference_in_changes_between_members_as_percent_of_their_mean_size": 12.8}}}]}